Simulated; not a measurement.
{"material": "amorphous Ti₀.₇Ga₀.₃O₁.₈₅ on Ge", "family": "amorphous insulators on silicon, germanium and other cubic channels", "design": {"channel": "Ge", "host": "Ti", "guest": "Ga", "share": 0.3, "nitrogen": 0}, "what": "one periodic stack of amorphous Ti₀.₇Ga₀.₃O₁.₈₅ and Ge(001), with two interfaces", "formula": "Ga14Ti33Ge88O103", "method": "A stack is periodic, with two abrupt interfaces on Ge(001), and has no native oxide, interlayer, hydrogen or fixed charge. The insulator has just enough extra anions to take the electrons of the faces' cut bonds. The insulator was melted and quenched between the faces by the learned potential PET-MAD, with every mass set to 25 u, under restraints that keep the channel whole, its back bonds free of anions, the anions apart and the film unpolarised. Then r²SCAN relaxed it for up to about eight steps at one k-point, with the channel's inner planes held, and lined up the two sides by the potentials at their atoms. The insulator's edges are medians over 6 cells of the glass alone, which PET-MAD quenched and r²SCAN relaxed. They are from PBE0 with 1/ε∞ of exact exchange, in one snapshot of PET-MAD's zero-point and 300 K vibrations. The channel's edges are HSE06's at r²SCAN's lattice, with the valence edge raised as spin–orbit coupling raises r²SCAN's. The code is our DFT code, but for the channel's lattice and spin–orbit shift and the glass's ε∞, which are VASP's.", "check_against_measurements": {"summary": "This method failed its check, against internal photoemission from one group on 12 channels and photoemission from seven groups on silicon. Between channels, a change in the insulator's conduction edge over the channel's valence edge was 0.68 eV off (root mean square), where 0.5 was allowed and predicting no change gives 0.70. A change of insulator was 0.69 eV off for electrons, against 0.64, and 0.87 for holes, against 0.92. Without silica, both were about twice as far off as predicting no change. Against internal photoemission, the conduction edges of insulators other than silica lay 0.5 eV too low on silicon, on average, and 0.5 eV too high on germanium. Barriers for holes were 0.7 eV too high on average, and Al₂O₃'s and HfO₂'s on silicon 0.9 to 2.3 eV too high. Nine of the alloy channels weren't compared, SiGe among them. The channel's gap, which the barrier for electrons subtracts, is unchecked, as are the density, the permittivity and the bonds.", "properties": {}}, "caveats": ["The potential feels no long-range field, and it sets where the ions near the interface end up, and so the interface's dipole. Melting eight pairs again in r²SCAN moved their mean barriers by up to 0.7 eV, and the standard errors leave that out.", "A stack has a gap if r²SCAN gives it over 0.3 eV at its one k-point. The others are averaged in, and the mean is unsound if they are the majority.", "By our own rule, a cell is partly crystallised if its cations' strongest Bragg peak is over half a perfect crystal's. Glassy ones have 0.15 to 0.4 of it, and some lie between.", "The hybrid's gaps of these glasses can miss those of real films by about 2 eV either way. Silica's is 9.9 eV against a measured 8.9 (Afanas'ev and Stesmans, 2000)."], "this_stack": {"electron_barrier_ev": 1.066, "hole_barrier_ev": 3.336, "r2scan_gap_at_one_k_point_ev": 0.743}, "mean_of_all_stacks": {"electron_barrier_ev": 1.194, "hole_barrier_ev": 3.208, "percent_with_a_gap": 100.0}, "partly_crystallised": false, "strongest_bragg_peak_of_the_cations": 0.266, "mean_atom_of_the_channel_faces": {"bonds_to_insulator_anions": 2.062, "bonds_to_insulator_cations": 0.0, "bonds_along_the_face": 0.0, "share_with_under_four_bonds": 0.0}, "largest_force_left_ev_angstrom": 0.062, "quench_ps": 14.7, "structure_from_learned_potential": {"lattice_angstrom": [[11.361, 0.0, 0.0], [0.0, 11.361, 0.0], [0.0, 0.0, 32.312]], "sites_fractional": [["Ge", 0.0403, 0.0386, 0.4362], ["Ge", 0.2724, 0.1881, 0.4656], ["Ge", 0.0183, 0.4443, 0.4371], ["Ge", 0.2824, 0.7802, 0.4458], ["Ge", 0.499, 0.9724, 0.4339], ["Ge", 0.774, 0.255, 0.44], ["Ge", 0.5332, 0.5207, 0.4374], ["Ge", 0.7455, 0.7227, 0.4379], ["Ge", 0.1635, 0.3414, 0.3939], ["Ge", 0.3795, 0.1304, 0.4001], ["Ge", 0.1424, 0.8808, 0.3981], ["Ge", 0.3733, 0.6251, 0.3993], ["Ge", 0.6386, 0.3754, 0.3958], ["Ge", 0.8831, 0.1239, 0.3933], ["Ge", 0.6376, 0.8628, 0.3923], ["Ge", 0.8975, 0.61, 0.4004], ["Ge", 0.0053, 0.2549, 0.3507], ["Ge", 0.2565, 0.0073, 0.3524], ["Ge", 0.0067, 0.7526, 0.3555], ["Ge", 0.2497, 0.5012, 0.3528], ["Ge", 0.5037, 0.2532, 0.3541], ["Ge", 0.7537, 0.9998, 0.3516], ["Ge", 0.4983, 0.7457, 0.3521], ["Ge", 0.7603, 0.5038, 0.3525], ["Ge", 0.125, 0.125, 0.3077], ["Ge", 0.375, 0.375, 0.3077], ["Ge", 0.125, 0.625, 0.3077], ["Ge", 0.375, 0.875, 0.3077], ["Ge", 0.625, 0.125, 0.3077], ["Ge", 0.875, 0.375, 0.3077], ["Ge", 0.625, 0.625, 0.3077], ["Ge", 0.875, 0.875, 0.3077], ["Ge", 0.0, 0.0, 0.2637], ["Ge", 0.25, 0.25, 0.2637], ["Ge", 0.0, 0.5, 0.2637], ["Ge", 0.25, 0.75, 0.2637], ["Ge", 0.5, 0.0, 0.2637], ["Ge", 0.75, 0.25, 0.2637], ["Ge", 0.5, 0.5, 0.2637], ["Ge", 0.75, 0.75, 0.2637], ["Ge", 0.125, 0.375, 0.2198], ["Ge", 0.375, 0.125, 0.2198], ["Ge", 0.125, 0.875, 0.2198], ["Ge", 0.375, 0.625, 0.2198], ["Ge", 0.625, 0.375, 0.2198], ["Ge", 0.875, 0.125, 0.2198], ["Ge", 0.625, 0.875, 0.2198], ["Ge", 0.875, 0.625, 0.2198], ["Ge", 0.0, 0.25, 0.1758], ["Ge", 0.25, 0.0, 0.1758], ["Ge", 0.0, 0.75, 0.1758], ["Ge", 0.25, 0.5, 0.1758], ["Ge", 0.5, 0.25, 0.1758], ["Ge", 0.75, 0.0, 0.1758], ["Ge", 0.5, 0.75, 0.1758], ["Ge", 0.75, 0.5, 0.1758], ["Ge", 0.125, 0.125, 0.1319], ["Ge", 0.375, 0.375, 0.1319], ["Ge", 0.125, 0.625, 0.1319], ["Ge", 0.375, 0.875, 0.1319], ["Ge", 0.625, 0.125, 0.1319], ["Ge", 0.875, 0.375, 0.1319], ["Ge", 0.625, 0.625, 0.1319], ["Ge", 0.875, 0.875, 0.1319], ["Ge", 0.9951, 0.0117, 0.0874], ["Ge", 0.2482, 0.2432, 0.0855], ["Ge", 0.0017, 0.5011, 0.0886], ["Ge", 0.2492, 0.7566, 0.0851], ["Ge", 0.4999, 0.9959, 0.0835], ["Ge", 0.7478, 0.2485, 0.0881], ["Ge", 0.4938, 0.5057, 0.0898], ["Ge", 0.7462, 0.7545, 0.0876], ["Ge", 0.1128, 0.368, 0.0441], ["Ge", 0.3716, 0.1178, 0.0379], ["Ge", 0.1249, 0.8961, 0.0438], ["Ge", 0.3807, 0.6292, 0.0421], ["Ge", 0.614, 0.3734, 0.0497], ["Ge", 0.8691, 0.1324, 0.0406], ["Ge", 0.6225, 0.8644, 0.0373], ["Ge", 0.8807, 0.6341, 0.0474], ["Ge", 0.9525, 0.2941, 0.9953], ["Ge", 0.2386, 0.006, 0.9885], ["Ge", 0.9796, 0.7875, 0.0049], ["Ge", 0.2593, 0.4819, 0.0073], ["Ge", 0.4731, 0.2797, 0.0017], ["Ge", 0.7659, 0.9848, 0.9978], ["Ge", 0.54, 0.6946, 0.9914], ["Ge", 0.7479, 0.4996, 0.0137], ["O", 0.4792, 0.3916, 0.6413], ["O", 0.4661, 0.4755, 0.8928], ["O", 0.4694, 0.0575, 0.7368], ["Ga", 0.4486, 0.8702, 0.5859], ["Ti", 0.5448, 0.7278, 0.678], ["O", 0.8715, 0.4752, 0.8602], ["Ti", 0.935, 0.449, 0.6512], ["O", 0.528, 0.2433, 0.953], ["O", 0.293, 0.319, 0.4948], ["O", 0.4773, 0.8534, 0.6435], ["Ti", 0.5694, 0.2958, 0.9026], ["Ti", 0.2039, 0.843, 0.9018], ["Ti", 0.7133, 0.8079, 0.7426], ["O", 0.1589, 0.7628, 0.5912], ["O", 0.1657, 0.9701, 0.6438], ["O", 0.3018, 0.1669, 0.7939], ["Ti", 0.0011, 0.0281, 0.8462], ["O", 0.6687, 0.2163, 0.6707], ["O", 0.0246, 0.0108, 0.711], ["O", 0.9935, 0.2702, 0.9436], ["Ti", 0.5965, 0.0567, 0.7768], ["O", 0.66, 0.8499, 0.7933], ["O", 0.086, 0.9283, 0.8795], ["O", 0.6345, 0.4346, 0.7129], ["O", 0.2191, 0.3439, 0.9121], ["O", 0.1487, 0.2006, 0.6314], ["O", 0.4074, 0.7277, 0.5645], ["O", 0.3994, 0.0799, 0.6588], ["O", 0.2138, 0.7624, 0.4932], ["O", 0.7479, 0.996, 0.633], ["O", 0.1155, 0.1695, 0.861], ["O", 0.8382, 0.3992, 0.9852], ["O", 0.6401, 0.6652, 0.725], ["O", 0.8409, 0.7175, 0.8333], ["O", 0.7337, 0.7497, 0.6591], ["O", 0.225, 0.5832, 0.754], ["Ti", 0.7391, 0.5352, 0.7333], ["O", 0.022, 0.1163, 0.7944], ["Ga", 0.955, 0.3459, 0.5169], ["O", 0.3696, 0.3886, 0.9866], ["O", 0.6932, 0.3951, 0.9133], ["O", 0.1709, 0.6869, 0.8933], ["O", 0.8527, 0.7016, 0.7535], ["O", 0.6362, 0.1689, 0.8808], ["O", 0.7323, 0.2027, 0.4889], ["O", 0.719, 0.0552, 0.9537], ["O", 0.7187, 0.2136, 0.5833], ["Ti", 0.4819, 0.3649, 0.53], ["O", 0.6583, 0.5889, 0.9798], ["Ti", 0.8006, 0.8274, 0.5375], ["O", 0.4323, 0.2938, 0.7196], ["O", 0.3185, 0.8671, 0.8634], ["O", 0.4098, 0.6874, 0.703], ["Ti", 0.6417, 0.0959, 0.5193], ["Ga", 0.1669, 0.6427, 0.6331], ["O", 0.3367, 0.1925, 0.582], ["Ga", 0.3448, 0.1738, 0.7372], ["O", 0.9418, 0.9235, 0.8003], ["O", 0.2364, 0.4643, 0.8351], ["O", 0.981, 0.8494, 0.6478], ["Ti", 0.0694, 0.894, 0.6031], ["Ti", 0.0238, 0.2116, 0.5961], ["O", 0.04, 0.3446, 0.6821], ["Ga", 0.2591, 0.7149, 0.5446], ["O", 0.7239, 0.7285, 0.5691], ["Ti", 0.6975, 0.776, 0.8486], ["Ti", 0.4371, 0.5114, 0.6092], ["O", 0.5004, 0.4468, 0.4836], ["O", 0.5794, 0.8725, 0.712], ["O", 0.9379, 0.1348, 0.6415], ["Ti", 0.7936, 0.5166, 0.9066], ["O", 0.5307, 0.9893, 0.5559], ["Ga", 0.7349, 0.051, 0.8979], ["Ti", 0.0807, 0.6191, 0.9334], ["O", 0.0431, 0.6446, 0.8093], ["O", 0.031, 0.558, 0.6338], ["O", 0.9402, 0.1931, 0.5381], ["O", 0.0609, 0.0474, 0.5757], ["O", 0.515, 0.2053, 0.5255], ["Ga", 0.5255, 0.6244, 0.8968], ["O", 0.0933, 0.338, 0.562], ["O", 0.1364, 0.3425, 0.7706], ["Ti", 0.4274, 0.8433, 0.8253], ["Ga", 0.9854, 0.3609, 0.7373], ["O", 0.4873, 0.0002, 0.8217], ["O", 0.7797, 0.5008, 0.6226], ["O", 0.7759, 0.9939, 0.5356], ["Ti", 0.2827, 0.0947, 0.6197], ["Ti", 0.9417, 0.032, 0.5337], ["O", 0.2012, 0.1619, 0.712], ["O", 0.2906, 0.9043, 0.7097], ["Ti", 0.1263, 0.8872, 0.693], ["O", 0.1786, 0.5349, 0.9652], ["O", 0.8014, 0.7813, 0.4845], ["Ti", 0.9101, 0.0525, 0.7543], ["O", 0.3549, 0.7851, 0.7805], ["Ti", 0.2057, 0.4194, 0.5336], ["O", 0.4127, 0.8603, 0.4573], ["Ga", 0.4351, 0.1596, 0.8277], ["Ti", 0.9794, 0.7719, 0.7814], ["Ti", 0.749, 0.3803, 0.5804], ["O", 0.8809, 0.0738, 0.8746], ["O", 0.7404, 0.5121, 0.788], ["O", 0.7049, 0.9007, 0.8787], ["O", 0.3114, 0.0688, 0.4965], ["O", 0.1921, 0.5684, 0.5447], ["Ti", 0.0633, 0.1692, 0.686], ["O", 0.9021, 0.328, 0.6116], ["O", 0.9367, 0.2038, 0.729], ["Ga", 0.1479, 0.2148, 0.8051], ["O", 0.6357, 0.6254, 0.4565], ["Ga", 0.3953, 0.0834, 0.5441], ["O", 0.8288, 0.4251, 0.5372], ["O", 0.9275, 0.5718, 0.9326], ["O", 0.6908, 0.6349, 0.8892], ["O", 0.18, 0.1193, 0.9571], ["Ga", 0.3285, 0.4049, 0.8764], ["O", 0.4212, 0.2663, 0.8686], ["O", 0.3634, 0.4323, 0.5612], ["O", 0.9464, 0.8655, 0.5593], ["O", 0.3041, 0.5626, 0.6289], ["O", 0.5922, 0.4273, 0.5662], ["O", 0.5627, 0.1965, 0.7939], ["O", 0.9714, 0.4644, 0.7808], ["O", 0.8722, 0.474, 0.7057], ["O", 0.1187, 0.1657, 0.4549], ["Ti", 0.8754, 0.561, 0.8141], ["O", 0.5239, 0.7309, 0.8506], ["O", 0.8983, 0.346, 0.4574], ["O", 0.0662, 0.7572, 0.9607], ["O", 0.8233, 0.9132, 0.7194], ["Ga", 0.7127, 0.6454, 0.6165], ["O", 0.4826, 0.7114, 0.9419], ["O", 0.554, 0.623, 0.6315], ["Ti", 0.5507, 0.3238, 0.686], ["Ti", 0.1428, 0.5045, 0.7931], ["O", 0.8738, 0.8805, 0.9816], ["O", 0.3144, 0.9685, 0.5822], ["Ti", 0.2786, 0.7228, 0.7341], ["O", 0.756, 0.0771, 0.7685], ["O", 0.1038, 0.8086, 0.7477], ["Ti", 0.128, 0.2214, 0.9171], ["O", 0.0703, 0.439, 0.4902], ["O", 0.2723, 0.8999, 0.9507], ["O", 0.1756, 0.7307, 0.6807], ["Ti", 0.4353, 0.9546, 0.691], ["Ga", 0.8246, 0.8833, 0.6624], ["O", 0.591, 0.0212, 0.4747], ["Ti", 0.7682, 0.1507, 0.6333], ["O", 0.9829, 0.9868, 0.4838]]}, "structure_after_r2scan": {"lattice_angstrom": [[11.361, 0.0, 0.0], [0.0, 11.361, 0.0], [0.0, 0.0, 32.312]], "sites_fractional": [["Ge", 0.0359, 0.0345, 0.435], ["Ge", 0.2664, 0.1808, 0.4654], ["Ge", 0.014, 0.4348, 0.436], ["Ge", 0.2806, 0.7784, 0.445], ["Ge", 0.4991, 0.9666, 0.434], ["Ge", 0.7595, 0.2459, 0.4352], ["Ge", 0.5274, 0.5169, 0.4357], ["Ge", 0.7401, 0.7147, 0.437], ["Ge", 0.1648, 0.3378, 0.3931], ["Ge", 0.3803, 0.1249, 0.4016], ["Ge", 0.1409, 0.8789, 0.3979], ["Ge", 0.3694, 0.6226, 0.3989], ["Ge", 0.6306, 0.3741, 0.3938], ["Ge", 0.8795, 0.118, 0.392], ["Ge", 0.6364, 0.8584, 0.392], ["Ge", 0.8964, 0.6071, 0.4008], ["Ge", 0.0031, 0.254, 0.3505], ["Ge", 0.2561, 0.0064, 0.3525], ["Ge", 0.0047, 0.7505, 0.3549], ["Ge", 0.246, 0.4993, 0.3517], ["Ge", 0.4985, 0.2492, 0.3531], ["Ge", 0.7502, 0.9955, 0.3502], ["Ge", 0.4955, 0.7435, 0.3516], ["Ge", 0.7591, 0.5019, 0.352], ["Ge", 0.125, 0.125, 0.3077], ["Ge", 0.375, 0.375, 0.3077], ["Ge", 0.125, 0.625, 0.3077], ["Ge", 0.375, 0.875, 0.3077], ["Ge", 0.625, 0.125, 0.3077], ["Ge", 0.875, 0.375, 0.3077], ["Ge", 0.625, 0.625, 0.3077], ["Ge", 0.875, 0.875, 0.3077], ["Ge", 0.0, 0.0, 0.2637], ["Ge", 0.25, 0.25, 0.2637], ["Ge", 0.0, 0.5, 0.2637], ["Ge", 0.25, 0.75, 0.2637], ["Ge", 0.5, 0.0, 0.2637], ["Ge", 0.75, 0.25, 0.2637], ["Ge", 0.5, 0.5, 0.2637], ["Ge", 0.75, 0.75, 0.2637], ["Ge", 0.125, 0.375, 0.2198], ["Ge", 0.375, 0.125, 0.2198], ["Ge", 0.125, 0.875, 0.2198], ["Ge", 0.375, 0.625, 0.2198], ["Ge", 0.625, 0.375, 0.2198], ["Ge", 0.875, 0.125, 0.2198], ["Ge", 0.625, 0.875, 0.2198], ["Ge", 0.875, 0.625, 0.2198], ["Ge", 0.0, 0.25, 0.1758], ["Ge", 0.25, 0.0, 0.1758], ["Ge", 0.0, 0.75, 0.1758], ["Ge", 0.25, 0.5, 0.1758], ["Ge", 0.5, 0.25, 0.1758], ["Ge", 0.75, 0.0, 0.1758], ["Ge", 0.5, 0.75, 0.1758], ["Ge", 0.75, 0.5, 0.1758], ["Ge", 0.125, 0.125, 0.1319], ["Ge", 0.375, 0.375, 0.1319], ["Ge", 0.125, 0.625, 0.1319], ["Ge", 0.375, 0.875, 0.1319], ["Ge", 0.625, 0.125, 0.1319], ["Ge", 0.875, 0.375, 0.1319], ["Ge", 0.625, 0.625, 0.1319], ["Ge", 0.875, 0.875, 0.1319], ["Ge", 0.9948, 0.0107, 0.0875], ["Ge", 0.2466, 0.2424, 0.0858], ["Ge", 0.0013, 0.5013, 0.0886], ["Ge", 0.2493, 0.7564, 0.0857], ["Ge", 0.5003, 0.9947, 0.084], ["Ge", 0.7463, 0.2488, 0.0884], ["Ge", 0.493, 0.5054, 0.0901], ["Ge", 0.7477, 0.7533, 0.0875], ["Ge", 0.1101, 0.3656, 0.0442], ["Ge", 0.3722, 0.1177, 0.0382], ["Ge", 0.1235, 0.8929, 0.0436], ["Ge", 0.3767, 0.6268, 0.0424], ["Ge", 0.6127, 0.3737, 0.0493], ["Ge", 0.8656, 0.1301, 0.0408], ["Ge", 0.6213, 0.8619, 0.0375], ["Ge", 0.881, 0.6329, 0.0457], ["Ge", 0.948, 0.2914, 0.9965], ["Ge", 0.2366, 0.0055, 0.9898], ["Ge", 0.9781, 0.7886, 0.0032], ["Ge", 0.2553, 0.4798, 0.0085], ["Ge", 0.469, 0.2823, 0.0021], ["Ge", 0.762, 0.9827, 0.9984], ["Ge", 0.5358, 0.692, 0.9927], ["Ge", 0.7457, 0.4993, 0.0132], ["O", 0.4555, 0.3835, 0.6382], ["O", 0.4584, 0.4703, 0.8928], ["O", 0.4517, 0.0437, 0.7382], ["Ga", 0.4356, 0.8632, 0.5852], ["Ti", 0.5294, 0.7213, 0.6768], ["O", 0.86, 0.4658, 0.854], ["Ti", 0.9133, 0.4419, 0.6498], ["O", 0.5215, 0.2442, 0.9528], ["O", 0.2837, 0.3108, 0.497], ["O", 0.4629, 0.8472, 0.643], ["Ti", 0.5596, 0.2924, 0.9021], ["Ti", 0.1836, 0.8349, 0.9056], ["Ti", 0.7018, 0.8021, 0.7419], ["O", 0.1428, 0.7553, 0.5907], ["O", 0.1503, 0.9605, 0.6444], ["O", 0.2906, 0.1571, 0.7954], ["Ti", 0.9864, 0.0213, 0.8481], ["O", 0.6538, 0.2155, 0.665], ["O", 0.0085, 0.0007, 0.712], ["O", 0.9865, 0.2618, 0.9446], ["Ti", 0.5815, 0.0445, 0.7776], ["O", 0.6468, 0.8417, 0.7928], ["O", 0.0662, 0.9179, 0.8817], ["O", 0.6001, 0.4247, 0.71], ["O", 0.2069, 0.3446, 0.9114], ["O", 0.1353, 0.1877, 0.6334], ["O", 0.3915, 0.7186, 0.5655], ["O", 0.3826, 0.0712, 0.66], ["O", 0.2094, 0.7603, 0.4923], ["O", 0.737, 0.9949, 0.6301], ["O", 0.105, 0.158, 0.8634], ["O", 0.8342, 0.3952, 0.9854], ["O", 0.6281, 0.6604, 0.7233], ["O", 0.8244, 0.7064, 0.832], ["O", 0.7153, 0.7473, 0.6564], ["O", 0.2136, 0.5763, 0.7544], ["Ti", 0.7095, 0.5202, 0.729], ["O", 0.0098, 0.1075, 0.796], ["Ga", 0.916, 0.3287, 0.5085], ["O", 0.3639, 0.3881, 0.9857], ["O", 0.6882, 0.3882, 0.9107], ["O", 0.1645, 0.6771, 0.8935], ["O", 0.8452, 0.7039, 0.7543], ["O", 0.6189, 0.1605, 0.8803], ["O", 0.7301, 0.2034, 0.4874], ["O", 0.7088, 0.0496, 0.9542], ["O", 0.7041, 0.2049, 0.5776], ["Ti", 0.4596, 0.3586, 0.527], ["O", 0.6516, 0.5864, 0.9799], ["Ti", 0.7867, 0.8253, 0.5363], ["O", 0.4132, 0.2751, 0.7165], ["O", 0.2977, 0.8627, 0.8657], ["O", 0.3944, 0.6869, 0.7034], ["Ti", 0.6359, 0.0992, 0.5195], ["Ga", 0.1473, 0.6355, 0.6329], ["O", 0.329, 0.1851, 0.5827], ["Ga", 0.3266, 0.1596, 0.7379], ["O", 0.9282, 0.9169, 0.8016], ["O", 0.2275, 0.4661, 0.8353], ["O", 0.9635, 0.844, 0.6464], ["Ti", 0.0547, 0.8884, 0.6025], ["Ti", 0.0134, 0.2116, 0.5954], ["O", 0.015, 0.3358, 0.6833], ["Ga", 0.2438, 0.7072, 0.5439], ["O", 0.7049, 0.729, 0.5674], ["Ti", 0.6832, 0.7694, 0.848], ["Ti", 0.4174, 0.5078, 0.607], ["O", 0.4892, 0.4387, 0.4811], ["O", 0.5662, 0.8656, 0.711], ["O", 0.9248, 0.128, 0.642], ["Ti", 0.7873, 0.5087, 0.9013], ["O", 0.519, 0.9835, 0.5566], ["Ga", 0.7196, 0.045, 0.8986], ["Ti", 0.0727, 0.6112, 0.9329], ["O", 0.0304, 0.6367, 0.8108], ["O", 0.0137, 0.5478, 0.6327], ["O", 0.9387, 0.1916, 0.5375], ["O", 0.0493, 0.0427, 0.5762], ["O", 0.502, 0.2001, 0.5236], ["Ga", 0.5164, 0.6192, 0.8986], ["O", 0.0955, 0.3334, 0.5705], ["O", 0.12, 0.3341, 0.7762], ["Ti", 0.4073, 0.8377, 0.8287], ["Ga", 0.9863, 0.3424, 0.7399], ["O", 0.4731, 0.9911, 0.8237], ["O", 0.7634, 0.4968, 0.6169], ["O", 0.7688, 0.9929, 0.5344], ["Ti", 0.2694, 0.0875, 0.6194], ["Ti", 0.9345, 0.0265, 0.5329], ["O", 0.1802, 0.1557, 0.7147], ["O", 0.2741, 0.8951, 0.7097], ["Ti", 0.1105, 0.8767, 0.6926], ["O", 0.1684, 0.5357, 0.9676], ["O", 0.7917, 0.7805, 0.4836], ["Ti", 0.8964, 0.0438, 0.7555], ["O", 0.3393, 0.7803, 0.7822], ["Ti", 0.1851, 0.4122, 0.5337], ["O", 0.412, 0.8555, 0.4573], ["Ga", 0.4249, 0.1517, 0.8294], ["Ti", 0.9698, 0.7669, 0.783], ["Ti", 0.7275, 0.3749, 0.5772], ["O", 0.8646, 0.071, 0.8744], ["O", 0.725, 0.5022, 0.7841], ["O", 0.694, 0.8943, 0.878], ["O", 0.2979, 0.0613, 0.4976], ["O", 0.1708, 0.5631, 0.542], ["Ti", 0.0453, 0.1564, 0.6855], ["O", 0.8785, 0.3149, 0.6111], ["O", 0.921, 0.1934, 0.731], ["Ga", 0.1375, 0.2019, 0.808], ["O", 0.6286, 0.6207, 0.4563], ["Ga", 0.3857, 0.0759, 0.544], ["O", 0.8068, 0.4179, 0.5336], ["O", 0.9203, 0.5606, 0.9284], ["O", 0.6793, 0.6272, 0.888], ["O", 0.1807, 0.12, 0.958], ["Ga", 0.3191, 0.4027, 0.8762], ["O", 0.41, 0.2635, 0.8683], ["O", 0.3465, 0.4348, 0.559], ["O", 0.9345, 0.8612, 0.5577], ["O", 0.2859, 0.5581, 0.6282], ["O", 0.5723, 0.4183, 0.5641], ["O", 0.5489, 0.1856, 0.7937], ["O", 0.961, 0.4718, 0.7715], ["O", 0.8379, 0.4847, 0.6977], ["O", 0.1122, 0.1622, 0.4536], ["Ti", 0.8593, 0.5552, 0.8083], ["O", 0.5087, 0.7273, 0.8523], ["O", 0.8826, 0.3428, 0.451], ["O", 0.0559, 0.7565, 0.9562], ["O", 0.8045, 0.9099, 0.7174], ["Ga", 0.6955, 0.6417, 0.6142], ["O", 0.4749, 0.7071, 0.9433], ["O", 0.5384, 0.6148, 0.6309], ["Ti", 0.5259, 0.3106, 0.6815], ["Ti", 0.1302, 0.5033, 0.794], ["O", 0.872, 0.8821, 0.9808], ["O", 0.3001, 0.9605, 0.5825], ["Ti", 0.2644, 0.7195, 0.736], ["O", 0.7406, 0.0639, 0.7701], ["O", 0.095, 0.8014, 0.7492], ["Ti", 0.1214, 0.218, 0.9186], ["O", 0.0506, 0.4141, 0.4915], ["O", 0.2604, 0.8967, 0.9516], ["O", 0.1543, 0.7211, 0.6811], ["Ti", 0.4201, 0.9445, 0.6913], ["Ga", 0.8072, 0.8801, 0.6605], ["O", 0.5869, 0.0198, 0.4757], ["Ti", 0.7573, 0.1496, 0.6293], ["O", 0.9774, 0.9843, 0.4832]]}, "definitions": "The barrier for holes is the channel's valence edge less the insulator's, and that for electrons is the insulator's conduction edge less the channel's. By our own rule, the glass's valence edge passes over one filled level for every 20 anions, which in oxides usually puts it 0.2 to 0.7 eV under the highest, and with nitrogen can put it further. Its conduction edge passes over up to as many empty levels that are spread over fewer than ten atoms.", "run_times": ["r²SCAN and HSE06 on the channel's crystal in our DFT code (8 atoms): 44 s on 16 vCPUs (Intel Xeon).", "melt, quench and vibrations of the glass with PET-MAD, 6 runs (114 atoms): 1,503 to 3,183 s each on 4 vCPUs (AMD EPYC, Intel Xeon).", "r²SCAN relaxation of the glass in our DFT code, 6 runs (114 atoms): 190 to 636 s each on 16 vCPUs (AMD EPYC).", "levels of the glass in our DFT code, once with HSE06 and twice with dielectric-dependent PBE0, 6 runs (114 atoms): 344 to 808 s each on 16 vCPUs (AMD EPYC).", "melt and quench of the insulator on the channel with PET-MAD, 10 runs (238 atoms): 566 to 1,295 s each on 16 vCPUs (AMD EPYC, Intel Xeon).", "r²SCAN relaxation of the stack in our DFT code, 10 runs (238 atoms): 259 to 863 s each on 16 vCPUs (AMD EPYC, Intel Xeon)."]}